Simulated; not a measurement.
{"formula": "Y8Co", "space_group": "P-62m", "property": "Bader charges", "method": {"name": "r²SCAN, with Bader's analysis of the density", "program": "our DFT code", "known_error": "In our tests on over 100 crystals, our DFT code's and VASP's mean charges of an element differed by 0.01 e in the median, and by about 0.3 e at most, in perchlorates, where our DFT code's match a calculation with all the electrons."}, "notes": ["Sites are numbered by element in the order of the structure's list, and are given only where an element's atoms differ by 0.05 e or more.", "A Bader charge is not an oxidation state: in a salt it's usually smaller, and in an alloy it also counts how the atoms share the space.", "Our own script averages the atoms' charges, and gives any maximum of the density on a bond between two like atoms of a non-metal or metalloid to those atoms.", "Electrons between the atoms, as in an electride, count as an atom's unless the density has a maximum there.", "The remaining notes are on the crystal's structure and ground state.", "r²SCAN puts the magnetic metals Cr, Fe and Co too low in energy beside many of their compounds, so one that has been made can seem unstable, most of all where that element is among its competing phases.", "r²SCAN can give a metal moments that are too large, or that the real one lacks, and can choose the wrong order."], "caution": "The crystal's structure or ground state is in some doubt; see the notes after the results.", "structure": {"cell": {"a": 9.253, "c": 3.66}, "sites": [["Y", "2c", "1/3", "2/3", 0], ["Y", "3f", 0.2353, 0, 0], ["Y", "3g", 0.6124, 0, 0.5], ["Co", "1b", 0, 0, 0.5]], "relaxed_in": "r²SCAN", "starting_structure": "a calculated one from the Open Quantum Materials Database"}, "values": {"mean_charges_e": {"Y": 0.29, "Co": -2.34}, "charges_of_unlike_sites_e": {"Y1": -0.8, "Y2": 1.1, "Y3": 0.21}, "mean_basin_volumes_Å3": {"Y": 29.8, "Co": 32.7}}, "ground_state": {"method": "r²SCAN", "program": "our DFT code", "energy_above_hull_meV_per_atom": 57, "magnetic_order": "antiferromagnetic"}, "notes_on_the_results": {"notes": ["The remaining notes are on the crystal's structure and ground state.", "In its magnetic order, a distortion strains the crystal by up to 0.3% and shifts atoms by up to 0.03 Å, which is averaged out in the structure that is given."]}, "run_times": {"this_property": ["Our DFT code, r²SCAN single point with Bader charges (18 atoms, 252 k-points, spin-polarised): 21 min on 16 vCPUs (AMD EPYC)."]}}